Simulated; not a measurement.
{"formula": "NiSeO2", "space_group": "P1", "property": "effective masses", "method": {"name": "r²SCAN+U without spin–orbit coupling or phonons, as the bare bands' conductivity masses, averaged over each edge's carriers at 300 K", "program": "The DFT code and BoltzTraP2 26.3.1", "known_error": "We have no test on magnets, whose masses depend strongly on the functional and the U."}, "notes": ["A carrier's mass is the harmonic mean over directions.", "The distance to the next band is the least at one k-point, among the states within 0.1 eV of the edge.", "The moments are held in their order, which a real crystal may have lost at 300 K. Another order, even of nearly the same energy, can halve or double a heavy mass.", "These masses can depend strongly on the U, and with the same U two codes differed by a quarter in one of our tests. Real carriers in such a crystal may hop as small polarons, which are left out.", "The remaining notes are on the crystal's structure and ground state.", "In our tests on oxides of divalent Mn or Ni, the gap in r²SCAN with a U was mostly too narrow, by up to 1.8 eV.", "r²SCAN+U can choose the wrong magnetic order, or give one to a crystal that really has none."], "values": {"electron_mass_mₑ": 1.9, "electron_masses_by_direction_mₑ": {"at 18° from the normal to the bc plane": 1.0, "at 24° from [1−10]": 2.1, "at 19° from c": 9.5}, "electron_density_of_states_mass_mₑ": 2.4, "effective_density_of_conduction_states_at_300_K_per_cm3": 9.6e+19, "distance_to_the_next_conduction_band_of_its_spin_eV": 0.28, "hole_mass_mₑ": 2.1, "hole_masses_by_direction_mₑ": {"at 12° from a": 0.89, "at 12° from the normal to the ac plane": 3.6, "at 6° from c": 32}, "hole_density_of_states_mass_mₑ": 4.3, "effective_density_of_valence_states_at_300_K_per_cm3": 2.3e+20, "distance_to_the_next_valence_band_of_its_spin_eV": 0.5}, "structure": {"cell": {"a": 3.483, "b": 5.271, "c": 6.291, "alpha": 88.37, "beta": 87.6, "gamma": 89.68}, "sites": [["Ni", "1a", 0, 0, 0], ["Ni", "1a", 0.2016, 0.5157, 0.1744], ["Se", "1a", -0.0317, 0.4747, 0.6913], ["Se", "1a", 0.5006, 1.0084, 0.2806], ["O", "1a", 0.1734, 0.6625, 0.8864], ["O", "1a", 0.1855, 0.195, 0.7503], ["O", "1a", 0.241, 0.5742, 0.4741], ["O", "1a", 0.7019, 0.309, 0.1421]], "relaxed_in": "r²SCAN+U (U = 2.4 eV on Ni)", "starting_structure": "a calculated one from the Alexandria database"}, "ground_state": {"method": "r²SCAN+U", "program": "dft", "energy_above_hull_meV_per_atom": 320, "magnetic_order": "antiferromagnetic"}, "notes_on_the_results": {"notes": ["The magnetic cell is twice as large as the crystal's primitive cell. That folds the bands, so the next band can be the same one, brought from another wavevector."]}, "run_times": {"this_property": ["r²SCAN+U single point with band energies, 6 runs (16 atoms, 192 k-points, spin-polarised): from 25 s (bands at 1 k-point) to 1.7 min (bands at 320 k-points) on 16 vCPUs (AMD EPYC), summing to 6.3 min.", "BoltzTraP2, band interpolation and Boltzmann transport (16 atoms, 6 bands, 652 irreducible k-points): 14 s on 4 vCPUs (AMD EPYC).", "Together these used 1.7 vCPU-hours."]}}